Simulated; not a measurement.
{"formula": "Nd4MgIr", "space_group": "F-43m", "property": "surface energy and work function", "of": {"face": "(1 0 0)", "terminations": ["half a plane of Mg, with 2 Ir at 0.89 Å beneath it as cut", "half a plane of Mg, with Nd at 0.24 Å beneath it as cut"]}, "method": {"name": "r²SCAN on a slab", "program": "our DFT code", "known_error": "In our r²SCAN tests, work functions were 0.2 eV too low on average and up to 0.7 (37 faces of 16 crystals), and five elements' mean surface energies within 21% of measurement; compounds' are untested."}, "notes": ["The surface stress is rough: in our test on one face of a metal, it went from 0.8 to 1.9 N/m with the mesh and the thickness.", "The cut leaves half of one plane on each side, and a face that ends in a whole plane can have very different values.", "The cut breaks 18.0 Nd–Nd (3.60 to 3.81 Å), 11.0 Nd–Mg (3.44 to 3.66 Å), 6.0 Nd–Ir (2.91 to 3.60 Å) and 2.0 Mg–Mg (3.14 Å) bonds per nm², for the two new faces together.", "The slab's two sides differ, so its energy and stress are their means, and any pair of numbers is in the order of the terminations.", "The slab is bare and stoichiometric. A learned potential (PET-OMat) chose its cut and starting positions, from which r²SCAN relaxed it, with its middle held. A reconstruction may have been missed, and no other thickness was tried.", "The values leave out spin–orbit coupling.", "The remaining notes are on the crystal's structure and ground state.", "Nd is calculated as trivalent, with its 4f electrons held in the core, so their moment and levels are left out. Its PAW file is pslibrary's, regenerated with an added f projector that was set by agreement with VASP.", "The ground state's values with spin–orbit coupling are our DFT code's without it, plus the changes that VASP finds in r²SCAN, since our DFT code can't add it with our PAW files that hold 4f electrons in the core."], "structure": {"cell": {"a": 14.161}, "sites": [["Nd", "16e", 0.0958, 0.0958, 0.0958], ["Nd", "24f", 0.3113, 0, 0], ["Nd", "24g", 0.5615, 0.25, 0.25], ["Mg", "16e", 0.3284, 0.3284, 0.3284], ["Ir", "16e", 0.8913, 0.8913, 0.8913]], "relaxed_in": "r²SCAN", "starting_structure": "a calculated one from the Materials Project", "slab": {"atoms": 96, "thickness_A": 14.2, "surface_cell": {"a": 10.01, "b": 20.03, "gamma": 90.0}}}, "values": {"mean_surface_energy_J_per_m2": 1.05, "work_function_eV": [3.34, 3.1], "mean_tensile_surface_stress_averaged_over_directions_N_per_m": 0.4, "outer_atoms_move_out_from_slab_middle_A": [{"Mg": -0.17}, {"Mg": -0.11}]}, "ground_state": {"method": "r²SCAN", "program": "our DFT code", "energy_above_hull_meV_per_atom": 0, "magnetic_order_without_4f_moments": "none"}, "notes_on_the_results": {"notes": ["Another cut of this face gives 1.02 J/m², as the mean of its two sides."]}, "run_times": {"this_property": ["The learned potential PET-OMat, first guess at the structure, which DFT may not use (24 atoms): 13 s on 4 vCPUs (Intel Xeon).", "The learned potential PET-OMat, screening and relaxations of candidate slabs, 3 runs (at most 112 atoms): from 55 s (1 face) to 3.4 min (8 faces) on 16 vCPUs (AMD EPYC), summing to 5.9 min.", "Our DFT code, r²SCAN relaxation in a fixed cell, 5 runs (cell with vacuum): from 2.0 min (48 atoms, 16 k-points, 7 steps) to 13 min (96 atoms, 12 k-points, 8 steps) on 16 vCPUs (AMD EPYC), summing to 26 min.", "Our DFT code, r²SCAN single point, 10 runs: from 62 s (48 atoms, 36 k-points, cell with vacuum) to 9.6 min (96 atoms, 24 k-points, cell with vacuum) on 16 vCPUs, summing to 33 min.", "Together these used 17 vCPU-hours.", "These runs were for 5 cuts of its faces together."]}}